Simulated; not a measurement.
{"formula": "CsRbI2", "space_group": "P4/mmm", "property": "relaxed structure and formation energy", "method": {"name": "r²SCAN+rVV10", "program": "our DFT code"}, "notes": ["A learned potential took the relaxation's first steps, and DFT finished it. No distortion of lower symmetry was looked for, except any that an order of spins or orbitals brings, so the crystal may be unstable against one.", "The values with spin–orbit coupling rest on a further run, with no atom moved. All the others leave it out. In our tests on six compounds, our DFT code and VASP differed by 0.01 eV per atom on average in the coupling's effect on the formation energy.", "The hull is built from a list of measured and predicted phases of these elements, in the same method. Most of those were relaxed by a learned potential and then loosely by DFT, which in a few left the potential's cell as it was.", "The formation energy is relative to bcc Cs, bcc Rb and solid I₂.", "The gap of a halide in r²SCAN+rVV10 is typically 25 to 35% too narrow, by our tests.", "With spin–orbit coupling a gap in r²SCAN+rVV10 is usually too narrow, so it needn't be nearer the real one than the gap without."], "values": {"formation_energy_eV_per_atom": -1.753, "energy_above_hull_meV_per_atom": 3, "cohesive_energy_eV_per_atom": 2.88, "band_gap_eV": 4.39, "gap_is_direct": false, "least_direct_gap_eV": 4.56, "density_g_per_cm3": 4.44, "volume_Å3_per_atom": 44.16, "magnetic_order": "none", "formation_energy_with_spin_orbit_eV_per_atom": -1.74, "band_gap_with_spin_orbit_eV": 4.24, "least_direct_gap_with_spin_orbit_eV": 4.24, "dimensions_of_bonding": 3, "is_polar": false, "nearest_neighbours_Å": {"Rb–I": 3.81, "Cs–I": 3.91}, "neighbours": {"Cs": "8 I at 3.91 Å [CsI₈ cube]", "Rb": "8 I at 3.81 Å [RbI₈ cube]", "I": "4 Rb at 3.81 Å and 4 Cs at 3.91 Å"}, "lowest_mixture_of_other_formulas": [{"formula": "CsI", "space_group": "Pm-3m", "share_of_atoms": 0.5, "formation_energy_eV_per_atom": -1.802, "structure_is_from": "the Materials Project"}, {"formula": "RbI", "space_group": "Fm-3m", "share_of_atoms": 0.5, "formation_energy_eV_per_atom": -1.71, "structure_is_from": "the Materials Project"}], "energy_above_that_mixture_meV_per_atom": 3}, "structure": {"cell": {"a": 4.447, "c": 8.933}, "sites": [["Cs", "1a", 0, 0, 0], ["Rb", "1b", 0, 0, 0.5], ["I", "2h", 0.5, 0.5, 0.2594]], "relaxed_in": "r²SCAN+rVV10", "before_relaxation": {"source": "a calculated one from the Alexandria database", "space_group": "P4/mmm", "cell": {"a": 4.562, "c": 9.161}, "sites": [["Cs", "1a", 0, 0, 0], ["Rb", "1b", 0, 0, 0.5], ["I", "2h", 0.5, 0.5, 0.2586]]}}, "notes_on_the_results": {"notes": ["Another structure of this formula, one from Alexandria in space group R-3m, lies 20 meV per atom above the crystal.", "No moments survive from a start with parallel spins.", "The band gap is indirect, from X to Γ. The least direct gap lies at Γ."], "on_the_method": {"known_error": "On compounds with a large volume per atom in our tests, it missed measured formation enthalpies by 0.06 eV per atom and volumes by 1.7% on average. Its competing phases and elements may have used any of our builds. Put on one zero, their energies agreed within 0.13 meV per atom in nine of ten, but about one magnetic run in fifty ended in another state."}}, "run_times": {"relaxation_and_ground_state": ["The learned potential PET-MAD, first guess at the structure, which DFT may not use (4 atoms): 10 s on 4 vCPUs (AMD EPYC).", "Our DFT code, r²SCAN+rVV10 single point, 2 runs (4 atoms, 75 k-points): 5 s and 8 s (spin-polarised) on 4 vCPUs (AMD EPYC).", "Our DFT code, r²SCAN+rVV10 relaxation, 2 runs (4 atoms): 8 s (75 k-points, 5 steps) and 12 s (216 k-points, 3 steps) on 4 vCPUs.", "Our DFT code, r²SCAN+rVV10 single point with band energies, 3 runs (4 atoms, 75 k-points): from 7 s (bands at 7 k-points) to 8 s (bands at 25 k-points) on 4 vCPUs (AMD EPYC), summing to 23 s.", "Our DFT code, r²SCAN+rVV10+SOC single point with band energies (4 atoms, 75 k-points, bands at 9 k-points): 9 s on 4 vCPUs (AMD EPYC).", "Our DFT code, r²SCAN+rVV10+SOC single point with band energies (4 atoms, 75 k-points, with a search for the band edges over many further k-points): 5 s on 16 vCPUs (AMD EPYC).", "Together these used 6.3 vCPU-minutes."]}}